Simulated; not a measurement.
{"formula": "La2ZnCoO6", "space_group": "R-3", "property": "band gap", "method": {"name": "HSE06, without phonons or spin–orbit coupling", "program": "dft", "known_error": "In our tests on 44 magnetic insulators of 3d metals, HSE06 missed the measured gap, mostly an edge of absorption, by 0.7 eV on average, and was usually too wide."}, "notes": ["Whether the gap is direct is judged in the zone of the magnetic cell, which is twice as large as the crystal's primitive cell and folds its bands.", "Excitations within a partly filled d shell can absorb light far below this gap.", "The remaining notes are on the crystal's structure and ground state.", "r²SCAN+U can choose the wrong magnetic order, or give one to a crystal that really has none."], "values": {"band_gap_eV": 2.57, "gap_type": "indirect, but nearly direct", "least_direct_gap_eV": 2.59, "sizes_of_the_largest_moments_within_atomic_spheres_μB": {"Co": 1.04}}, "structure": {"cell": {"a": 5.52, "c": 13.186}, "sites": [["La", "6c", 0, 0, 0.2506], ["Zn", "3a", 0, 0, 0], ["Co", "3b", 0, 0, 0.5], ["O", "18f", 0.0161, 0.449, 0.2478]], "relaxed_in": "r²SCAN+U (U = 2.3 eV on Co)", "starting_structure": "a calculated one from the Materials Project"}, "ground_state": {"method": "r²SCAN+U", "program": "dft", "energy_above_hull_meV_per_atom": 0, "band_gap_eV": 1.59, "magnetic_order": "antiferromagnetic"}, "run_times": {"this_property": ["HSE06 single point with band energies (20 atoms, 32 k-points, bands at 1 k-point, spin-polarised): 2.9 min on 16 vCPUs (AMD EPYC)."]}}